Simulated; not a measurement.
{"formula": "Pb2MnBr6", "space_group": "C2/m", "property": "magnetic ground state among collinear orders", "method": {"name": "r²SCAN+U+rVV10 (U = 1.7 eV on Mn)", "program": "dft", "known_error": "On oxides and halides with a U in our tests, it told rightly whether a magnet has a net moment or is an antiferromagnet in 158 of 184, missed measured ordered moments by 0.3 μB on average, and gave an order to 10 of 11 that really have none. Its competing phases and elements may have used any of our builds. Put on one zero, their energies agreed within 0.13 meV per atom in nine of ten, but about one magnetic run in fifty ended in another state."}, "notes": ["The moments are spins alone, and a site's is that within a sphere whose radius is about 0.4 of its atom's shortest bond.", "A label such as Br3 counts that element's sites, in the structure's order.", "The values with spin–orbit coupling rest on a further run, with no atom moved and the spins started along c. All the others leave it out.", "In our tests on five chlorides and bromides, the gap in r²SCAN with a U was up to 1.5 eV too narrow.", "With spin–orbit coupling a gap in r²SCAN+U+rVV10 is usually too narrow, so it needn't be nearer the real one than the gap without."], "caution": "Some of these results are doubtful; see the notes after them.", "structure": {"cell": {"a": 15.149, "b": 4.09, "c": 8.66, "beta": 88.72}, "sites": [["Pb", "4i", 0.3793, 0, 0.6072], ["Mn", "2a", 0, 0, 0], ["Br", "4i", -0.0359, 0, 0.3054], ["Br", "4i", 0.2506, 0, 0.3156], ["Br", "4i", 0.3839, 0, 0.9528]], "relaxed_in": "r²SCAN+U+rVV10 (U = 1.7 eV on Mn)", "starting_structure": "a calculated one from the Alexandria database"}, "values": {"magnetic_order": "antiferromagnetic", "kind_of_order_is_decided_in_this_method": true, "net_moment_μB_per_formula_unit": 0.0, "site_moments_μB": {"Mn": [4.57, -4.57], "Br3": [0.04, -0.04]}, "with_spin_orbit": {"sizes_of_spin_moments_μB": {"Mn": 4.57}}, "without_it_on_the_same_k_points": {"sizes_of_spin_moments_μB": {"Mn": 4.57}}, "list_of_orders": [{"order": "the ground state's order (spins opposed in none of the Mn–Mn pairs at 4.09 Å, all at 7.85 Å and all at 8.66 Å)", "energy_meV_per_magnetic_atom": -0.9}, {"order": "spins opposed in none of the Mn–Mn pairs at 4.09 Å, none at 7.85 Å and all at 8.66 Å", "energy_meV_per_magnetic_atom": -0.9}, {"order": "spins opposed in none of the Mn–Mn pairs at 4.09 Å, all at 7.85 Å and none at 8.66 Å", "energy_meV_per_magnetic_atom": -0.2}, {"order": "parallel spins", "energy_meV_per_magnetic_atom": 0}, {"order": "spins opposed in all of the Mn–Mn pairs at 4.09 Å, half at 7.85 Å and all at 8.66 Å", "energy_meV_per_magnetic_atom": 1.3}]}, "ground_state": {"method": "r²SCAN+U+rVV10", "program": "dft", "energy_above_hull_meV_per_atom": 23}, "notes_on_the_results": {"notes": ["By their coarse meshes of k-points, the list's energies can be several meV off.", "The crystal's relaxation moved far from the starting structure.", "Spins are parallel out to 4.09 Å, and opposed in all of the Mn–Mn pairs at 7.85 Å and in none at 8.18 Å.", "This is the lowest state found from 11 collinear starts. The list's distances and energies, per Mn, are from rougher runs with fewer k-points, on the structure relaxed from parallel spins. With the full k-points, and relaxed only where that promised a gain, this state lies 0.8 meV per Mn below parallel spins. Relaxing this order promised next to no gain, so its structure is the one to which the parallel start relaxed. The list leaves out further states, from +1.4 up."]}}